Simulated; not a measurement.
{"formula": "Zn4P6N12S", "space_group": "I-43m", "property": "point defect", "of": {"defect": "interstitial N"}, "method": {"name": "HSE06 supercell at one k-point, with the atoms held where r²SCAN left them after a search in PBEsol, and corrected for its size", "program": "VASP 6.6.1, with our DFT code for the band gap and the permittivities, and pydefect 0.10.1 for the correction"}, "notes": ["The remaining notes are on the crystal's structure and ground state.", "The gap in r²SCAN is typically 20 to 30% too narrow, by our tests."], "caution": "Some of these results are doubtful; see the notes after them.", "values": {"host_band_gap_eV": 5.83, "stable_charges": null, "transition_levels": [{"charges": "+3/+1", "above_valence_band_eV": null, "below_conduction_band_eV": null}, {"charges": "+1/0", "above_valence_band_eV": 1.75, "below_conduction_band_eV": 4.07}, {"charges": "0/-1", "above_valence_band_eV": 3.12, "below_conduction_band_eV": 2.7}, {"charges": "-1/-3", "above_valence_band_eV": 5.19, "below_conduction_band_eV": 0.63}]}, "structure": {"cell": {"a": 8.176}, "sites": [["Zn", "8c", 0.1658, 0.1658, 0.1658], ["P", "12d", 0.25, 0.5, 0], ["N", "24g", 0.1401, 0.1401, 0.41], ["S", "2a", 0, 0, 0]], "relaxed_in": "r²SCAN", "starting_structure": "a calculated one from the Materials Project"}, "ground_state": {"method": "r²SCAN", "program": "our DFT code", "energy_above_hull_meV_per_atom": 0, "magnetic_order": "none"}, "notes_on_the_results": {"notes": ["Charges from +3 to −3 were calculated, in a supercell of 92 atoms whose images lie 11.6 Å apart. There, at one mean-value k-point, away from Γ, VASP relaxed 24 defect structures with PBEsol, and then, with r²SCAN, the best at each charge that the defect held. A relaxation stops, often at its first step in the second functional, once it is predicted to gain under 4 meV more in the first or 8 meV in the second, and that gain is counted. One that runs out of steps may have up to 50 meV left. The size correction (after Kumagai and Oba) uses a static permittivity of 8.1.", "VASP then ran HSE06 on seven of the defect's structures and on the perfect cell, with the atoms held. Those are the states that were stable in r²SCAN or might become so, and the hybrid hasn't tested any other charge. The valence-band top is the perfect cell's highest level, moved by r²SCAN's step from its k-point to the true top, and the gap of 5.8 eV is HSE06's by our DFT code.", "The study in r²SCAN has these doubts. At a charge of +3, but for the move of the valence-band top to HSE06's, holes are bound hardly more deeply than in the perfect crystal, if at all, and may lie on the host. So that charge isn't counted. Whether a charge more positive than +1 is stable isn't known, since that turns on an energy that this method can't give. The hybrid ran only on its structures, so a level beside a charge of +3 isn't settled here either.", "As the Fermi level rises through the gap, the defect's charge seems to go from +3 to +1, then 0, then −1, then −3. (+3/+1) isn't settled, and came out 0.18 eV above the valence-band top and 5.64 eV below the conduction-band bottom. It takes more than one electron at once (negative U), and there the charge +2 lies 0.17 eV higher. (+1/0) lies 1.75 eV above the valence-band top and 4.07 eV below the conduction-band bottom. (0/−1) lies 3.12 eV above the valence-band top and 2.70 eV below the conduction-band bottom. (−1/−3) lies 5.19 eV above the valence-band top and 0.63 eV below the conduction-band bottom. It takes more than one electron at once (negative U), and there the charge −2 lies 0.66 eV higher.", "Counting from the valence-band top, the study from r²SCAN's energies, in the same gap, has (+3/+1) at 0.22 eV; (+1/0) at 1.81 eV; (0/−1) at 3.15 eV; (−1/−3) at 5.22 eV. Not all of that study's levels are settled.", "At a charge of −3, it has 2 P at 1.77 Å and 1 Zn at 2.09 Å, and one Zn atom has moved 0.7 Å towards it. At a charge of −1, it has 1 S at 1.68 Å and 2 Zn at 1.89 Å, and one S atom has moved 0.8 Å away from it. At a charge of 0, with one unpaired electron and 74% of the atoms' spin on one N, it has 1 S at 1.67 Å and 2 Zn at 1.97 Å, and one S atom has moved 0.8 Å away from it. At a charge of +1, with two unpaired electrons and 83% of the atoms' spin on one N and one S, it has 1 S at 1.57 Å, and one S atom has moved 0.8 Å away from it. At a charge of +3, it has 1 S at 1.45 Å, and one Zn atom has moved 2.0 Å away from it.", "At a charge of +3, HSE06 leaves a force of 1.7 eV/Å, net of any in the perfect cell, on an atom, so that state might gain up to some tenths of an eV by relaxing.", "That near the valence-band top, and at so high a charge, (+3/+1) may not lie in the gap at all, given the error of the correction for the cell's size. The search stops at a charge of +3, though the defect has more electrons to lose. So a level may be missing where the Fermi level is low.", "Each charge's spin was chosen at a k-point that splits degenerate levels, and in PBEsol unless another came close there, so a higher one may be the true one. Only its likeliest places were calculated, so a lower one may have been missed. At a charge of +3 it has pushed one Zn so far that it may have taken that atom's site, and left that atom as the interstitial. The two may then cost less apart. Only the nearest neighbours are listed, so longer bonds may be left out.", "HSE06 often makes so wide a gap too narrow, by a few tenths of an eV or, in the widest, by over 2 eV, so levels may lie further from one edge or both than is given, and one just inside the true gap may be missed."], "on_the_method": {"known_error": "This sort of defect wasn't checked systematically, but donors' levels deeper than 0.1 eV were 0.3 eV from measured ones on average, and anion vacancies' 0.5 eV."}}, "run_times": {"this_property": ["Our DFT code, r²SCAN single point (23 atoms, 32 k-points): 10 s on 4 vCPUs (AMD EPYC).", "Our DFT code, HSE06 single point with band energies (23 atoms, 3×3×3 k-mesh, bands at 4 k-points): 62 s on 16 vCPUs (AMD EPYC).", "Our DFT code, r²SCAN single point with band energies (23 atoms, 4×4×4 k-mesh, bands at 4 k-points): 13 s on 4 vCPUs (AMD EPYC).", "Our DFT code, r²SCAN DFPT Γ-point phonons, permittivity and Born charges with their ground state (23 atoms, 32 k-points, further k-points of its own for the field's response): 43 s on 16 vCPUs (AMD EPYC).", "pydefect, finite-size charge corrections, 34 runs: 2 to 3 s each on 4 vCPUs, summing to 71 s.", "Its runs, timed or not, include those on the perfect crystal, and the semilocal search for the defect's structures."]}}